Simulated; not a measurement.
{"formula": "FeV2O4", "space_group": "C2/c", "property": "magnetocrystalline anisotropy and orbital moments", "method": {"name": "r²SCAN with spin–orbit coupling, by second variation with a local stand-in for r²SCAN's exchange–correlation kernel in the spins' response", "program": "dft", "known_error": "On insulators with first-row d³ or high-spin d⁵ ions in our tests, it missed the measured anisotropy by up to 0.35 meV per magnetic atom."}, "notes": ["The finest k-mesh has 2,352 points, with 92 empty bands and a smearing of 0.1 eV.", "The remaining notes are on the crystal's structure and ground state.", "In our tests on oxides, the gap in r²SCAN with a U missed measured ones by 0.5 eV on average, and was about as often too wide as too narrow.", "r²SCAN+U can choose the wrong magnetic order, or give one to a crystal that really has none.", "With a U, an order of the d orbitals can distort a crystal far more than it really does."], "caution": "Some of these results are doubtful; see the notes after them.", "values": {"anisotropy_constant_MJ_per_m3": null}, "structure": {"cell": {"a": 8.549, "b": 8.166, "c": 6.097, "beta": 134.45}, "sites": [["Fe", "4e", 0, 0.3761, 0.25], ["V", "4a", 0, 0, 0], ["V", "4c", 0.25, 0.25, 0], ["O", "8f", 0.0115, 0.2447, 0.5402], ["O", "8f", 0.221, 0.0055, 0.9747]], "relaxed_in": "r²SCAN+U (U = 2.5 eV on Fe and 1 eV on V)", "starting_structure": "a measured one from the Crystallography Open Database"}, "ground_state": {"method": "r²SCAN+U", "program": "dft", "energy_above_hull_meV_per_atom": 0, "magnetic_order": "ferrimagnetic"}, "notes_on_the_results": {"notes": ["None of the figures below is given as a value, since r²SCAN loses the gap that the crystal has in its ground state.", "Spin–orbit coupling is added to the collinear state by second variation. In r²SCAN the spin moments within atomic spheres are Fe 3.34, V2 −1.55, V1 −1.55, O2 0.06, O1 0.06 μB. This calculation leaves out the U, so its moments and gap differ from the ground state's. The magnetic atoms are taken to be those of Fe, V2 and V1.", "The easiest direction comes out as [0.54 0 1]. Spins along [1 0 −0.17] cost 0.176 meV per magnetic atom more, and along b, the hardest, 0.293. The barrier between the first two is K = 1.12 MJ/m³, to within about 0.02 from the k-points and their smearing.", "Orbital moments within atomic spheres, in second variation, with the spins along [0.54 0 1] and then along [1 0 −0.17], and positive where parallel to the atom's spin: Fe 0.065 and 0.045; V2 −0.035 and −0.021; V1 −0.022 and −0.036 μB.", "In the calculated order, spins are parallel out to 3.05 Å, and opposed in all of the Fe–V2 pairs at 3.41 Å and in all of the Fe–V1 pairs at 3.43 Å. An element's sites are numbered as they come in the structure. The real crystal's pattern can be another.", "The remaining notes are on the crystal's structure and ground state.", "The crystal's structure is within 0.1 Å of space group Fddd.", "The crystal's relaxation began in space group Fd-3m with 14 atoms in the primitive cell, and didn't keep that symmetry.", "The lowest calculated mixture of competing phases rests on the fitted energy of Fe, with which that metal's compounds are usually off by 0.1 eV for each of its atoms, and seldom by over 0.3. Alloys and other metal-rich compounds of Fe are left out in r²SCAN+U, and one of them might lower the mixture."]}, "run_times": {"this_property": ["r²SCAN single point with force-theorem magnetic anisotropy, 3 runs (14 atoms, spin-polarised): from 3.5 min (4×4×4 k-mesh) to 18 min (294 k-points, 2,352-point k-mesh for the non-self-consistent bands) on 16 vCPUs, summing to 27 min.", "pymatgen, Ewald sums of magnetic dipoles: 1 s on 4 vCPUs (AMD EPYC).", "Together these used 7.1 vCPU-hours."]}}